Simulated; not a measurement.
{"formula": "RhTi2Se6", "space_group": "C2/m", "property": "Bader charges", "method": {"name": "r²SCAN+rVV10, with Bader's analysis of the density", "program": "our DFT code", "known_error": "In our tests on over 100 crystals, our DFT code's and VASP's mean charges of an element differed by 0.01 e in the median, and by about 0.3 e at most, in perchlorates, where our DFT code's match a calculation with all the electrons."}, "notes": ["Sites are numbered by element in the order of the structure's list, and are given only where an element's atoms differ by 0.05 e or more.", "A Bader charge is not an oxidation state: in a salt it's usually smaller, and in an alloy it also counts how the atoms share the space.", "Our own script averages the atoms' charges, and gives any maximum of the density on a bond between two like atoms of a non-metal or metalloid to those atoms.", "Electrons between the atoms, as in an electride, count as an atom's unless the density has a maximum there."], "values": {"mean_charges_e": {"Rh": 0.25, "Ti": 1.69, "Se": -0.6}, "charges_of_unlike_sites_e": {"Se1": -0.6, "Se2": -0.82, "Se3": -0.39}, "mean_basin_volumes_Å3": {"Rh": 15.1, "Ti": 9.4, "Se": 26.9}}, "structure": {"cell": {"a": 15.98, "b": 3.534, "c": 7.416, "beta": 111.19}, "sites": [["Rh", "2a", 0, 0, 0], ["Ti", "4i", 0.3428, 0, 0.6861], ["Se", "4i", 0.1674, 0, 0.0801], ["Se", "4i", 0.1665, 0, 0.5698], ["Se", "4i", 0.4944, 0, 0.2354]], "relaxed_in": "r²SCAN+rVV10", "starting_structure": "a calculated one from the Alexandria database"}, "ground_state": {"method": "r²SCAN+rVV10", "program": "our DFT code", "energy_above_hull_meV_per_atom": 32, "magnetic_order": "none"}, "run_times": {"this_property": ["Our DFT code, r²SCAN+rVV10 single point with Bader charges (9 atoms, 525 k-points): 22 s on 16 vCPUs (AMD EPYC)."]}}